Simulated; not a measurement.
{"formula": "Ba4Nb2O9", "space_group": "P6_3/m", "property": "point defect", "of": {"defect": "interstitial O"}, "method": {"name": "r²SCAN supercell at one k-point, searched from several starting structures in PBEsol, relaxed in VASP, given its energies by single points in our DFT code, corrected for its size, and set against HSE06's band edges", "program": "VASP 6.6.1 for the supercells' structures, with our DFT code for their energies, our DFT code for the band edges and the permittivity, and pydefect 0.10.1 for the correction", "known_error": "This sort of defect wasn't checked systematically, but donors' levels deeper than 0.1 eV were 0.4 eV from measured ones on average, and anion vacancies' 0.6 eV; formation energies were 0.5 eV off for Schottky and Frenkel pairs, nearly all in halides, and a like calculation of neutral oxygen vacancies was 0.8 eV off. All those tests but the oxygen vacancies' had VASP's energies for the supercells, and not our DFT code's. The cells weren't relaxed again in our DFT code, which would usually change the energies only slightly. A capture's relaxation and emission peak are more sensitive to that."}, "notes": ["Charges from 0 to −2 were calculated, in a supercell of 90 atoms whose images lie 10.5 Å apart. There, at one mean-value k-point, away from Γ, VASP relaxed nine defect structures with PBEsol, and then, with r²SCAN, the best at each charge that the defect held. A relaxation stops, often at its first step in the second functional, once it is predicted to gain under 4 meV more in the first or 8 meV in the second, and that gain is counted. One that runs out of steps may have up to 50 meV left. The size correction (after Kumagai and Oba) uses a static permittivity of 13 to 21 by axis.", "Each charge's spin was chosen in PBEsol, at a k-point that splits degenerate levels, so a higher one may be the true one. Only its likeliest places were calculated, so a lower one may have been missed. Only the nearest neighbours are listed, so longer bonds may be left out. In such a compound of Nb, HSE06's gap may be too wide as well as too narrow, and the levels' depths err with it. The edges' error also passes into the formation energies of charged states, and of those with a shallow or localised carrier.", "The remaining notes are on the crystal's structure and ground state.", "In a wide-gap oxide of Ti, V, Nb, Ta, Mo or W, the gap in r²SCAN is typically 0 to 15% below the measured edge of absorption, by our tests."], "values": {"host_band_gap_eV": 5.16, "stable_charges": [0, -2], "further_charges_may_be_stable": true, "transition_levels": [{"charges": "0/-2", "above_valence_band_eV": 2.25, "below_conduction_band_eV": 2.91}], "formation_energy_with_fermi_level_at_valence_band_top_eV": {"0": 1.32, "-1": 3.78, "-2": 5.82}, "formation_energy_with_fermi_level_in_mid_gap_eV": 0.66, "growth_for_these_energies": {"favours_the_defect": "most", "chemical_potentials_from_elements_at_0_K_eV": {"O": -1.1}, "in_equilibrium_with": ["O₂ gas at 1000 K and 1 bar"]}, "opposite_growth": {"chemical_potentials_from_elements_at_0_K_eV": {"O": -4.67}, "in_equilibrium_with": ["solid Ba₆Nb₂O₁₁ (structure by analogy)", "solid BaNbO₃ from the Materials Project"], "adds_to_formation_energy_eV": 3.57}, "capture_of_a_carrier": {"charge_before": 0, "captures": "electron", "zero_phonon_line_eV": 2.7, "relaxation_energy_eV": null, "mean_phonon_energy_meV": null, "huang_rhys_factor": null, "classical_barrier_to_nonradiative_capture_eV": null, "emission_peak_if_radiative_eV": null, "emission_width_at_300_K_eV": null}}, "structure": {"cell": {"a": 6.089, "c": 16.547}, "sites": [["Ba", "2a", 0, 0, 0.25], ["Ba", "2b", 0, 0, 0], ["Ba", "4f", "1/3", "2/3", 0.1351], ["Nb", "4f", "1/3", "2/3", 0.6591], ["O", "6h", 0.4733, 0.0431, 0.25], ["O", "12i", 0.1101, 0.3553, 0.6088]], "relaxed_in": "r²SCAN", "starting_structure": "a calculated one from the Materials Project"}, "ground_state": {"method": "r²SCAN", "program": "our DFT code", "energy_above_hull_meV_per_atom": 0, "magnetic_order": "none"}, "notes_on_the_results": {"notes": ["Aligned by the mean electrostatic potential, HSE06's valence-band top lies 0.73 eV below r²SCAN's, and its conduction-band bottom 0.36 eV above r²SCAN's, whose gap is 4.07 eV with the supercell's settings. Unless it is said below, a deep level stays put while those edges move, so its depth changes by that edge's shift.", "The formation energies and levels are from single points in our DFT code with r²SCAN, at the same k-point, on the structures that VASP relaxed: the perfect cell's and the defect's at charges of 0, −1 and −2. The elements' energies are our DFT code's too, as the chemical potentials are. The structures, the spins, the orbitals that decide which states count and the relaxation that follows a capture are VASP's. So are r²SCAN's own gap and band edges above, and the energy by which the perfect crystal traps a carrier, which therefore compares only roughly with the energies here.", "The level (0/−2) takes more than one electron at once (negative U), and there the charge −1 lies 0.21 eV higher.", "At a charge of −2, it has 1 Nb at 1.95 Å and 2 Ba at 2.67 to 2.78 Å. At a charge of 0, it has 1 O at 1.51 Å.", "From its element at 0 K, whatever else that would form, it costs 1.10 eV less.", "At a charge of 0 the defect can capture an electron from the conduction-band bottom, which frees 2.70 eV. The energy that the atoms then give to phonons is uncertain, since before they move the captured carrier may lie partly in a band, so it isn't given, and nor is what follows from it. Any error in HSE06's gap passes into these energies. This capture is at the level (0/−1), 2.46 eV above the valence-band top and 2.70 eV below the conduction-band bottom. That isn't among the levels above, since the state at a charge of −1 misses being stable by 0.21 eV where it comes nearest. In that state, with one unpaired electron and 88% of the atoms' spin on two O, it has 1 Nb at 2.09 Å, 2 O at 2.15 to 2.52 Å and 3 Ba at 2.77 to 3.05 Å. The electron is taken from its band's edge, though by this method it first traps itself in this crystal, by 0.71 eV, which would lower the zero-phonon line by as much.", "No run was made at a positive charge, since the search stops where PBEsol shows no level of the defect's own for more holes, so such a state isn't ruled out.", "O₂ is taken as no richer than at 1000 K and 1 bar, and all else is at 0 K. With the Fermi level less than 2.25 eV below the conduction-band bottom its energy is below zero, so it would form until it had pushed the Fermi level back."]}, "run_times": {"this_property": ["Our DFT code, r²SCAN single point, 5 runs: from 15 s (30 atoms, 32 k-points) to 82 s (91 atoms, 1 k-point, spin-polarised, charged cell) on 4 vCPUs, summing to 3.6 min.", "Our DFT code, HSE06 single point with band energies (30 atoms, 18 k-points, bands at 1 k-point): 1.8 min on 16 vCPUs (AMD EPYC).", "Our DFT code, r²SCAN single point with band energies (30 atoms, 50 k-points, bands at 4 k-points): 17 s on 4 vCPUs (AMD EPYC).", "Our DFT code, r²SCAN DFPT Γ-point phonons, permittivity and Born charges with their ground state (30 atoms, 32 k-points, further k-points of its own for the field's response): 1.8 min on 16 vCPUs (AMD EPYC).", "pydefect, finite-size charge corrections, 8 runs: 2 to 3 s each on 4 vCPUs (AMD EPYC), summing to 21 s.", "Its runs, timed or not, include those on the perfect crystal, and any on an element, but not those behind its hull of competing phases."]}}